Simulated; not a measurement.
{"material": "amorphous Ca₀.₉Mg₀.₁O₁ on Ga₂AsSb", "family": "amorphous insulators on silicon, germanium and other cubic channels", "design": {"channel": "Ga2AsSb", "host": "Ca", "guest": "Mg", "share": 0.1, "nitrogen": 0}, "what": "one periodic stack of amorphous Ca₀.₉Mg₀.₁O₁ and Ga₂AsSb(001), with two interfaces", "formula": "Ca71Ga48Mg8As20O91Sb20", "method": "A stack is periodic, with two abrupt interfaces on Ga₂AsSb(001), and has no native oxide, interlayer, hydrogen or fixed charge. Both of the channel's faces end in Ga. The insulator has just enough extra anions to take the electrons of the faces' cut bonds. The channel is an unstrained, ordered cell of eight atoms, and not a random alloy. The insulator was melted and quenched between the faces by the learned potential PET-MAD, with every mass set to 25 u, under restraints that keep the channel whole, its back bonds free of anions, the anions apart and the film unpolarised. Then r²SCAN relaxed it for up to about eight steps at one k-point, with the channel's inner planes held, and lined up the two sides by the potentials at their atoms. The insulator's edges are medians over 6 cells of the glass alone, which PET-MAD quenched and r²SCAN relaxed. They are from PBE0 with 1/ε∞ of exact exchange, in one snapshot of PET-MAD's zero-point and 300 K vibrations. The channel's edges are HSE06's at r²SCAN's lattice, with the valence edge raised as spin–orbit coupling raises r²SCAN's. The code is our DFT code, but for the channel's lattice and spin–orbit shift and the glass's ε∞, which are VASP's.", "check_against_measurements": {"summary": "This method failed its check, against internal photoemission from one group on 12 channels and photoemission from seven groups on silicon. Between channels, a change in the insulator's conduction edge over the channel's valence edge was 0.68 eV off (root mean square), where 0.5 was allowed and predicting no change gives 0.70. A change of insulator was 0.69 eV off for electrons, against 0.64, and 0.87 for holes, against 0.92. Without silica, both were about twice as far off as predicting no change. Against internal photoemission, the conduction edges of insulators other than silica lay 0.5 eV too low on silicon, on average, and 0.5 eV too high on germanium. Barriers for holes were 0.7 eV too high on average, and Al₂O₃'s and HfO₂'s on silicon 0.9 to 2.3 eV too high. Nine of the alloy channels weren't compared, SiGe among them. The channel's gap, which the barrier for electrons subtracts, is unchecked, as are the density, the permittivity and the bonds.", "properties": {}}, "caveats": ["The potential feels no long-range field, and it sets where the ions near the interface end up, and so the interface's dipole. Melting eight pairs again in r²SCAN moved their mean barriers by up to 0.7 eV, and the standard errors leave that out.", "A stack has a gap if r²SCAN gives it over 0.3 eV at its one k-point. The others are averaged in, and the mean is unsound if they are the majority.", "By our own rule, a cell is partly crystallised if its cations' strongest Bragg peak is over half a perfect crystal's. Glassy ones have 0.15 to 0.4 of it, and some lie between.", "The hybrid's gaps of these glasses can miss those of real films by about 2 eV either way. Silica's is 9.9 eV against a measured 8.9 (Afanas'ev and Stesmans, 2000)."], "this_stack": {"electron_barrier_ev": 2.286, "hole_barrier_ev": 2.123, "r2scan_gap_at_one_k_point_ev": 1.318}, "mean_of_all_stacks": {"electron_barrier_ev": 1.734, "hole_barrier_ev": 2.673, "percent_with_a_gap": 100.0}, "partly_crystallised": false, "strongest_bragg_peak_of_the_cations": 0.161, "mean_atom_of_the_channel_faces": {"bonds_to_insulator_anions": 2.0, "bonds_to_insulator_cations": 0.125, "bonds_along_the_face": 0.0, "share_with_under_four_bonds": 0.0}, "largest_force_left_ev_angstrom": 0.241, "quench_ps": 14.4, "structure_from_learned_potential": {"lattice_angstrom": [[11.814, 0.0, 0.0], [0.0, 11.814, 0.0], [0.0, 0.0, 37.486]], "sites_fractional": [["Ga", 0.9766, 0.9917, 0.3884], ["Ga", 0.2703, 0.273, 0.3917], ["Ga", 0.036, 0.5094, 0.3919], ["Ga", 0.2241, 0.7521, 0.3958], ["Ga", 0.5383, 0.9914, 0.3993], ["Ga", 0.7125, 0.2314, 0.3992], ["Ga", 0.489, 0.4558, 0.4032], ["Ga", 0.7807, 0.7619, 0.3864], ["As", 0.1409, 0.3796, 0.3521], ["Sb", 0.3816, 0.1082, 0.36], ["As", 0.1199, 0.8787, 0.3538], ["Sb", 0.3859, 0.6296, 0.3631], ["As", 0.6152, 0.367, 0.3571], ["Sb", 0.8681, 0.144, 0.3543], ["As", 0.6344, 0.8728, 0.3526], ["Sb", 0.8842, 0.6092, 0.3509], ["Ga", 0.0157, 0.2564, 0.3149], ["Ga", 0.2425, 0.0012, 0.3158], ["Ga", 0.0094, 0.7478, 0.3139], ["Ga", 0.2529, 0.5129, 0.3162], ["Ga", 0.5038, 0.2417, 0.3166], ["Ga", 0.7446, 0.0045, 0.3146], ["Ga", 0.5093, 0.7494, 0.3164], ["Ga", 0.7337, 0.4936, 0.3154], ["As", 0.125, 0.125, 0.2758], ["Sb", 0.375, 0.375, 0.2758], ["As", 0.125, 0.625, 0.2758], ["Sb", 0.375, 0.875, 0.2758], ["As", 0.625, 0.125, 0.2758], ["Sb", 0.875, 0.375, 0.2758], ["As", 0.625, 0.625, 0.2758], ["Sb", 0.875, 0.875, 0.2758], ["Ga", 0.0087, 0.0, 0.2364], ["Ga", 0.2413, 0.25, 0.2364], ["Ga", 0.0087, 0.5, 0.2364], ["Ga", 0.2413, 0.75, 0.2364], ["Ga", 0.5087, 0.0, 0.2364], ["Ga", 0.7413, 0.25, 0.2364], ["Ga", 0.5087, 0.5, 0.2364], ["Ga", 0.7413, 0.75, 0.2364], ["As", 0.125, 0.375, 0.197], ["Sb", 0.375, 0.125, 0.197], ["As", 0.125, 0.875, 0.197], ["Sb", 0.375, 0.625, 0.197], ["As", 0.625, 0.375, 0.197], ["Sb", 0.875, 0.125, 0.197], ["As", 0.625, 0.875, 0.197], ["Sb", 0.875, 0.625, 0.197], ["Ga", 0.0087, 0.25, 0.1576], ["Ga", 0.2413, 0.0, 0.1576], ["Ga", 0.0087, 0.75, 0.1576], ["Ga", 0.2413, 0.5, 0.1576], ["Ga", 0.5087, 0.25, 0.1576], ["Ga", 0.7413, 0.0, 0.1576], ["Ga", 0.5087, 0.75, 0.1576], ["Ga", 0.7413, 0.5, 0.1576], ["As", 0.125, 0.125, 0.1182], ["Sb", 0.375, 0.375, 0.1182], ["As", 0.125, 0.625, 0.1182], ["Sb", 0.375, 0.875, 0.1182], ["As", 0.625, 0.125, 0.1182], ["Sb", 0.875, 0.375, 0.1182], ["As", 0.625, 0.625, 0.1182], ["Sb", 0.875, 0.875, 0.1182], ["Ga", 0.0121, 0.9963, 0.077], ["Ga", 0.2358, 0.253, 0.0785], ["Ga", 0.0075, 0.5044, 0.0809], ["Ga", 0.2451, 0.7441, 0.0778], ["Ga", 0.5005, 0.0081, 0.0788], ["Ga", 0.7433, 0.2473, 0.0801], ["Ga", 0.5107, 0.5003, 0.078], ["Ga", 0.735, 0.7556, 0.0789], ["As", 0.1117, 0.3773, 0.041], ["Sb", 0.366, 0.1323, 0.037], ["As", 0.1322, 0.8657, 0.0365], ["Sb", 0.3696, 0.6142, 0.0345], ["As", 0.6391, 0.3794, 0.0413], ["Sb", 0.8697, 0.122, 0.038], ["As", 0.6125, 0.8795, 0.0408], ["Sb", 0.8912, 0.6435, 0.0425], ["Ga", 0.974, 0.2784, 0.0004], ["Ga", 0.2694, 0.9657, 0.9977], ["Ga", 0.0305, 0.7295, 0.993], ["Ga", 0.206, 0.5041, 0.9978], ["Ga", 0.5225, 0.2514, 0.0036], ["Ga", 0.7029, 0.0277, 0.0018], ["Ga", 0.4791, 0.7744, 0.9995], ["Ga", 0.7988, 0.4858, 0.0071], ["Ca", 0.2317, 0.5721, 0.777], ["Ca", 0.5818, 0.8353, 0.7368], ["Ca", 0.5374, 0.9398, 0.9415], ["O", 0.7457, 0.8252, 0.8961], ["O", 0.4535, 0.7991, 0.8665], ["O", 0.53, 0.3118, 0.6049], ["O", 0.9802, 0.4518, 0.4331], ["Ca", 0.1714, 0.9802, 0.8997], ["Ca", 0.2612, 0.3413, 0.469], ["O", 0.8894, 0.8631, 0.6336], ["Ca", 0.4434, 0.499, 0.7158], ["O", 0.5539, 0.7312, 0.9577], ["O", 0.5183, 0.3126, 0.8734], ["Ca", 0.2172, 0.0344, 0.4415], ["Ca", 0.092, 0.0565, 0.7471], ["O", 0.8989, 0.6728, 0.7118], ["Ca", 0.344, 0.7199, 0.6698], ["O", 0.5603, 0.8952, 0.4373], ["O", 0.4923, 0.3404, 0.9647], ["O", 0.5973, 0.1709, 0.7828], ["O", 0.8745, 0.379, 0.9808], ["Ca", 0.4022, 0.1549, 0.8704], ["Mg", 0.0278, 0.0316, 0.5641], ["Ca", 0.7072, 0.0178, 0.7818], ["O", 0.3844, 0.3168, 0.7149], ["O", 0.6166, 0.7027, 0.5007], ["Ca", 0.2791, 0.7175, 0.8627], ["O", 0.3303, 0.8749, 0.5359], ["O", 0.1161, 0.6129, 0.9745], ["Ca", 0.0713, 0.8761, 0.6532], ["O", 0.6153, 0.4944, 0.9138], ["O", 0.0753, 0.4377, 0.5568], ["Mg", 0.6186, 0.4459, 0.8645], ["O", 0.2352, 0.6286, 0.7197], ["O", 0.63, 0.0527, 0.6154], ["Ca", 0.5694, 0.5284, 0.9692], ["O", 0.7913, 0.4854, 0.4983], ["O", 0.5174, 0.1008, 0.6944], ["Ca", 0.458, 0.8922, 0.4915], ["O", 0.8772, 0.9719, 0.5671], ["O", 0.1215, 0.6334, 0.4063], ["Ca", 0.6606, 0.2169, 0.5767], ["O", 0.7351, 0.956, 0.9601], ["Ca", 0.1664, 0.5447, 0.6069], ["O", 0.3246, 0.4797, 0.5751], ["O", 0.8674, 0.8757, 0.4816], ["Ca", 0.7909, 0.5026, 0.563], ["Ca", 0.4824, 0.4873, 0.6082], ["Ca", 0.9869, 0.2547, 0.437], ["O", 0.2766, 0.7416, 0.8007], ["Ca", 0.7827, 0.4829, 0.4358], ["Mg", 0.7642, 0.9462, 0.6061], ["Mg", 0.1063, 0.2804, 0.5353], ["Ca", 0.6039, 0.4927, 0.7854], ["Ca", 0.3744, 0.4318, 0.8347], ["O", 0.0254, 0.6775, 0.4821], ["Ca", 0.5665, 0.254, 0.7276], ["Ca", 0.8115, 0.2781, 0.5053], ["O", 0.7651, 0.6878, 0.4299], ["Ca", 0.609, 0.9084, 0.8553], ["O", 0.4279, 0.8314, 0.623], ["O", 0.5945, 0.6643, 0.759], ["Ca", 0.7547, 0.7635, 0.9541], ["O", 0.2136, 0.8003, 0.4441], ["O", 0.1235, 0.9358, 0.5974], ["O", 0.1235, 0.8188, 0.8736], ["Ca", 0.5312, 0.9367, 0.6648], ["Ca", 0.7479, 0.946, 0.5267], ["O", 0.4712, 0.5846, 0.6595], ["Ca", 0.946, 0.0491, 0.8391], ["O", 0.3979, 0.4848, 0.7776], ["O", 0.9946, 0.2249, 0.8463], ["Ca", 0.947, 0.8186, 0.8958], ["O", 0.372, 0.364, 0.4176], ["O", 0.0871, 0.4354, 0.6492], ["Ca", 0.4731, 0.1732, 0.6375], ["O", 0.0155, 0.9538, 0.7937], ["Ca", 0.6755, 0.224, 0.8372], ["O", 0.3824, 0.115, 0.5796], ["O", 0.3567, 0.2351, 0.8161], ["O", 0.5714, 0.0085, 0.5208], ["Ca", 0.8063, 0.4409, 0.9246], ["Ca", 0.2215, 0.2211, 0.958], ["O", 0.6267, 0.1123, 0.4181], ["O", 0.9758, 0.4368, 0.8957], ["Ca", 0.137, 0.5128, 0.9178], ["O", 0.3094, 0.5482, 0.889], ["O", 0.7437, 0.4028, 0.8328], ["Ca", 0.9932, 0.8081, 0.4413], ["Mg", 0.2156, 0.5313, 0.5389], ["O", 0.8043, 0.0949, 0.4897], ["O", 0.2106, 0.5128, 0.4876], ["Mg", 0.6652, 0.7104, 0.5512], ["Ca", 0.9422, 0.8236, 0.7534], ["O", 0.1559, 0.6807, 0.5589], ["O", 0.561, 0.0582, 0.8965], ["O", 0.2617, 0.257, 0.5201], ["O", 0.0338, 0.2023, 0.9624], ["Ca", 0.5844, 0.7019, 0.4429], ["O", 0.5307, 0.5628, 0.8402], ["Ca", 0.2542, 0.8252, 0.7392], ["Ca", 0.5446, 0.1485, 0.4831], ["Ca", 0.0046, 0.484, 0.4976], ["Mg", 0.9558, 0.0207, 0.4874], ["Ca", 0.2198, 0.1001, 0.6076], ["Ca", 0.3349, 0.0916, 0.7095], ["O", 0.8662, 0.8852, 0.4012], ["O", 0.6581, 0.8398, 0.5814], ["O", 0.2669, 0.2511, 0.9013], ["O", 0.777, 0.238, 0.908], ["O", 0.0037, 0.2889, 0.494], ["O", 0.9691, 0.0149, 0.9033], ["Ca", 0.5934, 0.4896, 0.504], ["Ca", 0.1605, 0.8087, 0.5137], ["O", 0.2385, 0.4158, 0.9593], ["O", 0.0775, 0.8924, 0.7143], ["O", 0.5726, 0.5061, 0.4414], ["O", 0.2499, 0.047, 0.8522], ["Ca", 0.2825, 0.0658, 0.5269], ["O", 0.393, 0.8902, 0.9797], ["Ca", 0.8288, 0.6917, 0.4926], ["O", 0.4035, 0.8652, 0.7066], ["O", 0.8335, 0.6845, 0.5516], ["Ca", 0.4768, 0.7224, 0.8059], ["O", 0.1799, 0.221, 0.428], ["O", 0.1723, 0.4188, 0.8129], ["Mg", 0.1613, 0.6307, 0.4569], ["Ca", 0.7676, 0.0357, 0.9037], ["O", 0.5983, 0.129, 0.982], ["O", 0.2696, 0.0031, 0.7645], ["Ca", 0.3849, 0.3971, 0.9172], ["Ca", 0.4275, 0.0679, 0.7921], ["O", 0.7579, 0.0435, 0.8402], ["Ca", 0.8196, 0.8302, 0.6863], ["Ca", 0.4034, 0.299, 0.5574], ["Ca", 0.2834, 0.3146, 0.7665], ["O", 0.5754, 0.3009, 0.5198], ["O", 0.7864, 0.2935, 0.4366], ["Ca", 0.9889, 0.3301, 0.6007], ["O", 0.3706, 0.0556, 0.4732], ["O", 0.1915, 0.0197, 0.9591], ["Ca", 0.7055, 0.6038, 0.7128], ["O", 0.0945, 0.9951, 0.5148], ["O", 0.6188, 0.5756, 0.5767], ["Ca", 0.6018, 0.2346, 0.9251], ["O", 0.0784, 0.1835, 0.5771], ["O", 0.7763, 0.9034, 0.7405], ["Ca", 0.7514, 0.9749, 0.4446], ["O", 0.1628, 0.7089, 0.6429], ["O", 0.2837, 0.1572, 0.6571], ["O", 0.626, 0.4382, 0.7281], ["Ca", 0.5838, 0.7158, 0.6257], ["O", 0.6446, 0.7804, 0.6791], ["Ca", 0.9474, 0.4022, 0.8368], ["Ca", 0.5013, 0.9569, 0.5761], ["Ca", 0.189, 0.9131, 0.8156], ["Ca", 0.5268, 0.6561, 0.894], ["Ca", 0.1832, 0.2397, 0.8431], ["Ca", 0.9642, 0.2391, 0.9058], ["Ca", 0.9941, 0.0067, 0.9643], ["Ca", 0.2117, 0.3116, 0.6819], ["O", 0.7497, 0.5705, 0.9692], ["Ca", 0.9561, 0.7925, 0.5807], ["O", 0.0194, 0.0208, 0.4357], ["O", 0.9592, 0.8066, 0.9569], ["O", 0.8212, 0.3183, 0.5702], ["O", 0.5513, 0.9109, 0.7962], ["Ca", 0.2655, 0.8045, 0.5895], ["O", 0.1632, 0.2189, 0.7303], ["Ca", 0.0714, 0.6036, 0.687]]}, "structure_after_r2scan": {"lattice_angstrom": [[11.814, 0.0, 0.0], [0.0, 11.814, 0.0], [0.0, 0.0, 37.486]], "sites_fractional": [["Ga", 0.9729, 0.9907, 0.3885], ["Ga", 0.2662, 0.2741, 0.3914], ["Ga", 0.0313, 0.5078, 0.3916], ["Ga", 0.2189, 0.7502, 0.3958], ["Ga", 0.5345, 0.9913, 0.3983], ["Ga", 0.7095, 0.2309, 0.3988], ["Ga", 0.4826, 0.4573, 0.4023], ["Ga", 0.777, 0.7621, 0.386], ["As", 0.138, 0.3797, 0.3516], ["Sb", 0.3791, 0.1096, 0.3599], ["As", 0.1178, 0.879, 0.3538], ["Sb", 0.3818, 0.63, 0.3627], ["As", 0.6116, 0.3663, 0.3568], ["Sb", 0.8664, 0.1433, 0.3538], ["As", 0.6316, 0.8727, 0.3521], ["Sb", 0.8822, 0.6104, 0.3504], ["Ga", 0.0146, 0.2553, 0.3147], ["Ga", 0.2418, 0.0011, 0.3158], ["Ga", 0.0092, 0.7477, 0.3138], ["Ga", 0.2513, 0.512, 0.316], ["Ga", 0.5032, 0.2407, 0.3163], ["Ga", 0.7437, 0.0035, 0.3145], ["Ga", 0.5078, 0.7477, 0.3163], ["Ga", 0.7321, 0.492, 0.3156], ["As", 0.125, 0.125, 0.2758], ["Sb", 0.375, 0.375, 0.2758], ["As", 0.125, 0.625, 0.2758], ["Sb", 0.375, 0.875, 0.2758], ["As", 0.625, 0.125, 0.2758], ["Sb", 0.875, 0.375, 0.2758], ["As", 0.625, 0.625, 0.2758], ["Sb", 0.875, 0.875, 0.2758], ["Ga", 0.0087, 0.0, 0.2364], ["Ga", 0.2413, 0.25, 0.2364], ["Ga", 0.0087, 0.5, 0.2364], ["Ga", 0.2413, 0.75, 0.2364], ["Ga", 0.5087, 0.0, 0.2364], ["Ga", 0.7413, 0.25, 0.2364], ["Ga", 0.5087, 0.5, 0.2364], ["Ga", 0.7413, 0.75, 0.2364], ["As", 0.125, 0.375, 0.197], ["Sb", 0.375, 0.125, 0.197], ["As", 0.125, 0.875, 0.197], ["Sb", 0.375, 0.625, 0.197], ["As", 0.625, 0.375, 0.197], ["Sb", 0.875, 0.125, 0.197], ["As", 0.625, 0.875, 0.197], ["Sb", 0.875, 0.625, 0.197], ["Ga", 0.0087, 0.25, 0.1576], ["Ga", 0.2413, 0.0, 0.1576], ["Ga", 0.0087, 0.75, 0.1576], ["Ga", 0.2413, 0.5, 0.1576], ["Ga", 0.5087, 0.25, 0.1576], ["Ga", 0.7413, 0.0, 0.1576], ["Ga", 0.5087, 0.75, 0.1576], ["Ga", 0.7413, 0.5, 0.1576], ["As", 0.125, 0.125, 0.1182], ["Sb", 0.375, 0.375, 0.1182], ["As", 0.125, 0.625, 0.1182], ["Sb", 0.375, 0.875, 0.1182], ["As", 0.625, 0.125, 0.1182], ["Sb", 0.875, 0.375, 0.1182], ["As", 0.625, 0.625, 0.1182], ["Sb", 0.875, 0.875, 0.1182], ["Ga", 0.0126, 0.9957, 0.0774], ["Ga", 0.2379, 0.2501, 0.0776], ["Ga", 0.0094, 0.5024, 0.0807], ["Ga", 0.245, 0.7435, 0.0773], ["Ga", 0.5011, 0.0078, 0.0778], ["Ga", 0.7413, 0.2489, 0.0805], ["Ga", 0.5084, 0.5024, 0.078], ["Ga", 0.7361, 0.7558, 0.0784], ["As", 0.1101, 0.3722, 0.0403], ["Sb", 0.3683, 0.1313, 0.0345], ["As", 0.1294, 0.8646, 0.0367], ["Sb", 0.3697, 0.6135, 0.0335], ["As", 0.637, 0.3824, 0.042], ["Sb", 0.8672, 0.1199, 0.0404], ["As", 0.6153, 0.8814, 0.0391], ["Sb", 0.8915, 0.6417, 0.0425], ["Ga", 0.9653, 0.2715, 0.0004], ["Ga", 0.2634, 0.9623, 0.9963], ["Ga", 0.0308, 0.7247, 0.9928], ["Ga", 0.2051, 0.4986, 0.9973], ["Ga", 0.5257, 0.2589, 0.0023], ["Ga", 0.7069, 0.0304, 0.9996], ["Ga", 0.4812, 0.777, 0.9992], ["Ga", 0.7932, 0.4859, 0.0077], ["Ca", 0.1979, 0.5683, 0.7812], ["Ca", 0.5626, 0.8273, 0.7353], ["Ca", 0.4805, 0.8914, 0.9268], ["O", 0.7442, 0.8085, 0.8965], ["O", 0.4606, 0.7865, 0.8778], ["O", 0.5198, 0.3115, 0.6056], ["O", 0.9758, 0.4497, 0.4326], ["Ca", 0.1706, 0.9897, 0.8971], ["Ca", 0.2552, 0.3397, 0.469], ["O", 0.874, 0.8574, 0.6335], ["Ca", 0.4185, 0.5035, 0.7228], ["O", 0.5581, 0.7339, 0.9577], ["O", 0.511, 0.3111, 0.8733], ["Ca", 0.2117, 0.0348, 0.4403], ["Ca", 0.0743, 0.0414, 0.7497], ["O", 0.8898, 0.6685, 0.7097], ["Ca", 0.3393, 0.7144, 0.6691], ["O", 0.5522, 0.8948, 0.4363], ["O", 0.4963, 0.3445, 0.9621], ["O", 0.5662, 0.1615, 0.7873], ["O", 0.8688, 0.3765, 0.9821], ["Ca", 0.3924, 0.1538, 0.8694], ["Mg", 0.0165, 0.031, 0.5645], ["Ca", 0.6788, 0.0114, 0.7794], ["O", 0.3561, 0.3253, 0.7186], ["O", 0.6103, 0.6971, 0.4998], ["Ca", 0.2865, 0.704, 0.8678], ["O", 0.3217, 0.8773, 0.5359], ["O", 0.1157, 0.6078, 0.9744], ["Ca", 0.0566, 0.867, 0.6538], ["O", 0.6369, 0.5009, 0.9097], ["O", 0.066, 0.4364, 0.5571], ["Mg", 0.6207, 0.4357, 0.8634], ["O", 0.2207, 0.6217, 0.7221], ["O", 0.6159, 0.0513, 0.6158], ["Ca", 0.5695, 0.5337, 0.9636], ["O", 0.7858, 0.4834, 0.4978], ["O", 0.4978, 0.0988, 0.696], ["Ca", 0.447, 0.8946, 0.4905], ["O", 0.8644, 0.974, 0.5676], ["O", 0.1189, 0.6302, 0.4058], ["Ca", 0.6504, 0.2178, 0.5774], ["O", 0.7745, 0.9655, 0.9611], ["Ca", 0.1537, 0.5418, 0.6071], ["O", 0.3165, 0.4788, 0.5771], ["O", 0.8593, 0.8741, 0.4812], ["Ca", 0.7834, 0.5015, 0.5626], ["Ca", 0.4762, 0.4869, 0.6107], ["Ca", 0.9814, 0.2538, 0.4371], ["O", 0.2641, 0.7281, 0.8053], ["Ca", 0.7779, 0.4816, 0.4355], ["Mg", 0.7509, 0.9451, 0.6062], ["Mg", 0.0981, 0.2804, 0.5358], ["Ca", 0.6279, 0.4885, 0.7834], ["Ca", 0.3875, 0.4245, 0.8342], ["O", 0.0178, 0.6755, 0.4813], ["Ca", 0.5321, 0.2498, 0.7317], ["Ca", 0.8053, 0.2761, 0.5056], ["O", 0.7588, 0.6867, 0.429], ["Ca", 0.5786, 0.9139, 0.85], ["O", 0.4168, 0.8266, 0.6223], ["O", 0.564, 0.6489, 0.7519], ["Ca", 0.7565, 0.7689, 0.9577], ["O", 0.2083, 0.7983, 0.4438], ["O", 0.1089, 0.9316, 0.5979], ["O", 0.1309, 0.8134, 0.877], ["Ca", 0.516, 0.9384, 0.6639], ["Ca", 0.7383, 0.9462, 0.5263], ["O", 0.483, 0.5837, 0.6638], ["Ca", 0.9262, 0.036, 0.837], ["O", 0.3696, 0.499, 0.7818], ["O", 0.9881, 0.2081, 0.8445], ["Ca", 0.9526, 0.811, 0.896], ["O", 0.367, 0.365, 0.4172], ["O", 0.0767, 0.4296, 0.6492], ["Ca", 0.462, 0.1732, 0.6387], ["O", 0.003, 0.9283, 0.7957], ["Ca", 0.6648, 0.2116, 0.8384], ["O", 0.3706, 0.1144, 0.5798], ["O", 0.3232, 0.2416, 0.8178], ["O", 0.5619, 0.0085, 0.5198], ["Ca", 0.808, 0.4318, 0.9261], ["Ca", 0.2048, 0.2118, 0.9596], ["O", 0.6225, 0.1118, 0.4169], ["O", 0.9703, 0.4183, 0.8934], ["Ca", 0.121, 0.5042, 0.9178], ["O", 0.2783, 0.5122, 0.8817], ["O", 0.7349, 0.3897, 0.8275], ["Ca", 0.9868, 0.8069, 0.4412], ["Mg", 0.2092, 0.5291, 0.5395], ["O", 0.7978, 0.0942, 0.4888], ["O", 0.2049, 0.511, 0.4878], ["Mg", 0.6558, 0.7078, 0.5504], ["Ca", 0.9247, 0.8113, 0.7531], ["O", 0.1499, 0.6786, 0.5582], ["O", 0.5486, 0.0467, 0.8959], ["O", 0.2534, 0.2589, 0.5204], ["O", 0.0179, 0.1949, 0.9612], ["Ca", 0.5778, 0.7012, 0.4423], ["O", 0.5455, 0.5592, 0.8369], ["Ca", 0.2353, 0.8136, 0.739], ["Ca", 0.5365, 0.1494, 0.4826], ["Ca", 0.9975, 0.4828, 0.4979], ["Mg", 0.9485, 0.0188, 0.4871], ["Ca", 0.209, 0.0957, 0.6083], ["Ca", 0.3142, 0.0696, 0.7095], ["O", 0.8615, 0.8855, 0.4009], ["O", 0.6472, 0.8411, 0.5792], ["O", 0.2537, 0.2275, 0.9028], ["O", 0.7633, 0.2251, 0.9024], ["O", 0.9966, 0.2878, 0.4942], ["O", 0.9606, 0.0057, 0.8998], ["Ca", 0.5878, 0.4861, 0.5026], ["Ca", 0.1531, 0.8075, 0.5138], ["O", 0.2301, 0.408, 0.9585], ["O", 0.0616, 0.8847, 0.7145], ["O", 0.5676, 0.5055, 0.4402], ["O", 0.2878, 0.0107, 0.8505], ["Ca", 0.2713, 0.0673, 0.5267], ["O", 0.382, 0.8795, 0.9784], ["Ca", 0.8212, 0.6902, 0.4918], ["O", 0.382, 0.8632, 0.705], ["O", 0.8237, 0.6832, 0.5507], ["Ca", 0.4545, 0.6869, 0.7998], ["O", 0.1742, 0.221, 0.4271], ["O", 0.1135, 0.4115, 0.8062], ["Mg", 0.1546, 0.628, 0.4568], ["Ca", 0.7524, 0.0153, 0.9025], ["O", 0.6122, 0.1417, 0.9826], ["O", 0.2481, 0.9856, 0.7656], ["Ca", 0.3683, 0.3854, 0.9171], ["Ca", 0.3909, 0.0548, 0.7964], ["O", 0.7378, 0.029, 0.8375], ["Ca", 0.8044, 0.822, 0.6864], ["Ca", 0.3935, 0.2992, 0.5584], ["Ca", 0.2431, 0.3097, 0.7671], ["O", 0.5669, 0.3003, 0.5199], ["O", 0.7816, 0.2932, 0.4362], ["Ca", 0.9787, 0.3271, 0.6012], ["O", 0.3617, 0.0586, 0.473], ["O", 0.1842, 0.0137, 0.9576], ["Ca", 0.656, 0.5887, 0.7021], ["O", 0.0843, 0.9926, 0.5156], ["O", 0.6116, 0.5749, 0.5778], ["Ca", 0.5945, 0.2183, 0.9249], ["O", 0.0703, 0.1819, 0.5773], ["O", 0.7592, 0.8936, 0.7411], ["Ca", 0.7456, 0.9749, 0.444], ["O", 0.1565, 0.7035, 0.6433], ["O", 0.2759, 0.151, 0.6576], ["O", 0.6061, 0.4248, 0.7289], ["Ca", 0.5759, 0.72, 0.6234], ["O", 0.6277, 0.7853, 0.6772], ["Ca", 0.9332, 0.3862, 0.8326], ["Ca", 0.4891, 0.9575, 0.5749], ["Ca", 0.1789, 0.8919, 0.8184], ["Ca", 0.6056, 0.6709, 0.886], ["Ca", 0.1634, 0.2746, 0.8472], ["Ca", 0.9497, 0.2207, 0.9036], ["Ca", 0.9766, 0.9972, 0.9628], ["Ca", 0.1981, 0.3008, 0.6829], ["O", 0.7492, 0.5714, 0.9694], ["Ca", 0.9417, 0.7946, 0.5803], ["O", 0.0146, 0.0199, 0.4357], ["O", 0.959, 0.7968, 0.9561], ["O", 0.8118, 0.317, 0.5702], ["O", 0.527, 0.896, 0.7935], ["Ca", 0.2535, 0.803, 0.5897], ["O", 0.1493, 0.1963, 0.7292], ["Ca", 0.0603, 0.5954, 0.6876]]}, "definitions": "The barrier for holes is the channel's valence edge less the insulator's, and that for electrons is the insulator's conduction edge less the channel's. By our own rule, the glass's valence edge passes over one filled level for every 20 anions, which in oxides usually puts it 0.2 to 0.7 eV under the highest, and with nitrogen can put it further. Its conduction edge passes over up to as many empty levels that are spread over fewer than ten atoms.", "run_times": ["r²SCAN and HSE06 on the channel's crystal in our DFT code (8 atoms): 91 s on 16 vCPUs (AMD EPYC).", "melt, quench and vibrations of the glass with PET-MAD, 6 runs (114 atoms): 2,491 to 3,576 s each on 4 vCPUs (AMD EPYC).", "r²SCAN relaxation of the glass in our DFT code, 6 runs (114 atoms): 143 to 1,750 s each on 16 vCPUs (AMD EPYC, Intel Xeon).", "levels of the glass in our DFT code, once with HSE06 and twice with dielectric-dependent PBE0, 6 runs (114 atoms): 460 to 734 s each on 16 vCPUs (AMD EPYC, Intel Xeon).", "melt and quench of the insulator on the channel with PET-MAD, 10 runs (258 atoms): 601 to 1,507 s each on 16 vCPUs (AMD EPYC, Intel Xeon).", "r²SCAN relaxation of the stack in our DFT code, 10 runs (258 atoms): 373 to 767 s each on 16 vCPUs (AMD EPYC, Intel Xeon)."]}